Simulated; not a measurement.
{"formula": "Fe4InSb12", "space_group": "Im-3", "property": "orbital make-up of the electronic states", "method": {"name": "r²SCAN, with Löwdin's projections of the states", "program": "our DFT code", "known_error": "In our tests on 61 crystals, our DFT code and VASP agreed within 0.05 eV on a centre and 1 point on a share nine times in ten, but another choice of orbitals often changes a share by 10 to 60% of itself, and typically moves a centre by 0.1 eV, or by 0.3 for an early metal's d and 0.7 for a metal's p."}, "notes": ["Our DFT code projects the states on free atoms' orbitals, made orthogonal by Löwdin's method, and our own script averages over energy, so counts and shares are approximate.", "A shell's centre is the mean energy of the middle 80% of its filled states, over all its element's atoms, and its marks are the means around their 10% and 90% points. Its count includes its share of the bonds, so a formally empty shell has one too.", "Energies are from the Fermi level, and states are counted down to −12 eV, or −17 for In 5s, In 5p, Sb 5s and Sb 5p. A shell may have gaps between its marks, so its centre is a mean and needn't be a level. Weight in a distant band can pull a mark far out, and the centre too.", "Densities of states are of both spins, and are converged to about 5%, except beside narrow peaks and in dips. Those at the Fermi level are averaged over about 0.1 eV, so beside a steep edge they take in its tail.", "The rest of the states lies in shells that aren't named, such as most elements' outer s, or in no orbital, as between the atoms. Most metals' empty p shells aren't projected on, so their neighbours' counts and shares take in part of that weight.", "These states are calculated without spin–orbit coupling, which would split In 5p and Sb 5p.", "The remaining notes are on the crystal's structure and ground state.", "r²SCAN puts the magnetic metals Cr, Fe and Co too low in energy beside many of their compounds, so one that has been made can seem unstable, most of all where that element is among its competing phases.", "r²SCAN can give a metal moments that are too large, or that the real one lacks, and can choose the wrong order."], "values": {"filled_shells": {"Fe 3d": {"electrons_per_atom": 6.9, "centre_eV": -1.98, "lower_mark_eV": -3.6, "upper_mark_eV": -0.5}, "In 5s": {"electrons_per_atom": 1.7, "centre_eV": -4.14, "lower_mark_eV": -7.2, "upper_mark_eV": -1.3}, "In 5p": {"electrons_per_atom": 1.4, "centre_eV": null, "lower_mark_eV": null, "upper_mark_eV": -0.8}, "Sb 5s": {"electrons_per_atom": 1.7, "centre_eV": -9.31, "lower_mark_eV": -11.6, "upper_mark_eV": -4.9}, "Sb 5p": {"electrons_per_atom": 3.3, "centre_eV": -3.13, "lower_mark_eV": -7.3, "upper_mark_eV": -0.9}}, "states_at_the_fermi_level_per_eV_per_atom": 0.21, "mean_states_per_eV_per_atom_in_ranges_from_the_fermi_level": {"−1.5 to 0 eV": 0.7, "−0.3 to 0 eV": 0.34, "0 to 0.3 eV": 0.24, "0 to 1.5 eV": 0.47}, "shares_at_the_fermi_level_percent": {"Fe 3d": 44, "Sb 5p": 38, "In 5p": 6, "Sb 5s": 6, "In 5s": 1, "the rest": 5}, "states_at_the_fermi_level_per_eV_per_atom_of_its_element": {"Fe 3d": 0.39, "In 5s": 0.041, "In 5p": 0.22, "Sb 5s": 0.017, "Sb 5p": 0.11}}, "structure": {"cell": {"a": 9.246}, "sites": [["Fe", "8c", 0.25, 0.25, 0.25], ["In", "2a", 0, 0, 0], ["Sb", "24g", 0, 0.1583, 0.3383]], "relaxed_in": "r²SCAN", "starting_structure": "a calculated one from the Alexandria database"}, "ground_state": {"method": "r²SCAN", "program": "our DFT code", "energy_above_hull_meV_per_atom": 78, "magnetic_order": "antiferromagnetic"}, "notes_on_the_results": {"notes": ["Part of In 5p lies far down, among the s bands, which pull its lower mark down to −11.1 eV, and can pull its centre too, which comes out at −5.21 eV, so neither is given as a value.", "Within 1.5 eV of the Fermi level the density of states, per eV and atom and averaged over about 0.1 eV, is highest (1.21) at the lower end of that range. Within 1.5 eV of the Fermi level it is lowest (0.21) at the Fermi level."]}, "run_times": {"this_property": ["Our DFT code, r²SCAN single point with density of states (34 atoms, 4×4×4 k-mesh, 7×7×7 k-mesh for the density of states, spin-polarised): 2.1 min on 16 vCPUs (AMD EPYC)."]}}